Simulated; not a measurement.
{"formula": "TiTa6Nb", "space_group": "Amm2", "property": "plasma frequency and Fermi velocity", "method": {"name": "r²SCAN", "program": "The DFT code and BoltzTraP2 26.3.1", "known_error": "In our tests on 28 metals, its plasma frequencies missed the measured ones by 13% in the median and were mostly too high, most of all in the magnets Fe and FeSn, at 1.7 and 2.6 times the measured."}, "notes": ["BoltzTraP2 interpolated the bands from 2110 irreducible k-points. The sums over the Fermi surface are at 300 K, without spin–orbit coupling. The plasma frequency is Drude's, unscreened. All electrons are taken to have one mean free path λ, which isn't calculated. Correlations that make electrons heavier are left out.", "These are the figures of the magnetic order that is given, and can change much with that order.", "The remaining notes are on the crystal's structure and ground state.", "r²SCAN can give a metal moments that are too large, or that the real one lacks, and can choose the wrong order."], "values": {"plasma_frequency_eV": 6.47, "rms_fermi_velocity_1e5_m_per_s": 4.56, "resistivity_times_mean_free_path_1e-16_ohm_m2": 5.7, "lowest_plasma_frequency_eV": 6.38, "highest_plasma_frequency_eV": 6.6, "resistivity_times_mean_free_path_along_best_axis_1e-16_ohm_m2": 5.51, "resistivity_times_mean_free_path_along_worst_axis_1e-16_ohm_m2": 5.83}, "structure": {"cell": {"a": 3.3, "b": 9.328, "c": 9.327}, "sites": [["Ti", "2a", 0, 0, 0], ["Ta", "2a", 0, 0, 0.4982], ["Ta", "2b", 0.5, 0, 0.7472], ["Ta", "4d", 0, 0.2496, 0.2494], ["Ta", "4e", 0.5, 0.2485, 0.4995], ["Nb", "2b", 0.5, 0, 0.2502]], "relaxed_in": "r²SCAN", "starting_structure": "a calculated one from the Alexandria database"}, "ground_state": {"method": "r²SCAN", "program": "dft", "energy_above_hull_meV_per_atom": 38, "magnetic_order": "antiferromagnetic"}, "notes_on_the_results": {"notes": ["The plasma frequency is 6.60 eV along a, 6.42 along b and 6.38 along c, with a root mean square of 6.47. On their own k-mesh, these sums have 1.38 states per eV and atom at the Fermi level.", "The resistivity times λ is 5.51 × 10⁻¹⁶ Ω m² along a, 5.76 along b and 5.83 along c, with a harmonic mean of 5.70."]}, "run_times": {"this_property": ["r²SCAN single point with band energies, 14 runs (16 atoms, 320 k-points, spin-polarised): from 85 s (bands at 54 k-points) to 3.1 min (bands at 320 k-points) on 16 vCPUs (AMD EPYC), summing to 33 min.", "BoltzTraP2, band interpolation and Boltzmann transport, 5 runs (16 atoms, 38 bands): from 10 s (54 irreducible k-points) to 40 s (2,110 irreducible k-points) on 4 vCPUs (Intel Xeon), summing to 94 s.", "Together these used 8.8 vCPU-hours."]}}